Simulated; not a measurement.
{"formula": "Cr2MoO8", "space_group": "Cm", "property": "magnetic ground state among collinear orders", "method": {"name": "r²SCAN+U+rVV10 (U = 1 eV on Cr and 2.7 eV on Mo)", "program": "our DFT code", "known_error": "On oxides and halides with a U in our tests, it told rightly whether a magnet has a net moment or is an antiferromagnet in 158 of 184, missed measured ordered moments by 0.3 μB on average, and gave an order to 10 of 11 that really have none. Its competing phases and elements may have used any of our builds. Put on one zero, their energies agreed within 0.13 meV per atom in nine of ten, but about one magnetic run in fifty ended in another state."}, "notes": ["The moments are spins alone, and a site's is that within a sphere whose radius is about 0.4 of its atom's shortest bond.", "A label such as Cr1 counts that element's sites, in the structure's order.", "In our tests on oxides, the gap in r²SCAN with a U missed measured ones by 0.5 eV on average, and was about as often too wide as too narrow."], "caution": "Some of these results are doubtful; see the notes after them.", "structure": {"cell": {"a": 18.214, "b": 3.637, "c": 4.377, "beta": 91.38}, "sites": [["Cr", "2a", 0, 0, 0], ["Cr", "2a", 0.3846, 0, 0.753], ["Mo", "2a", 0.1914, 0, 0.7926], ["O", "2a", 0.0028, 0, 0.3536], ["O", "2a", 0.0897, 0, 0.8667], ["O", "2a", 0.1907, 0, 0.407], ["O", "2a", 0.294, 0, 0.8784], ["O", "2a", 0.3827, 0, 0.3996], ["O", "2a", 0.4835, 0, 0.8944], ["O", "2a", 0.6919, 0, 0.9004], ["O", "2a", 0.901, 0, 0.8605]], "relaxed_in": "r²SCAN+U+rVV10 (U = 1 eV on Cr and 2.7 eV on Mo)", "starting_structure": "a calculated one from the Alexandria database"}, "values": {"magnetic_order": "antiferromagnetic", "kind_of_order_is_decided_in_this_method": true, "net_moment_μB_per_formula_unit": 0.0, "site_moments_μB": {"Cr1": [0.78, -0.78], "Cr2": [0.79, -0.79], "O1": [0.14, -0.14], "O5": [0.14, -0.14]}, "list_of_orders": [{"order": "the ground state's order (spins opposed in none of the Cr1–Cr2 pairs at 2.96 Å, none of the Cr1–Cr1 pairs at 3.64 Å, none of the Cr2–Cr2 pairs at 3.64 Å, none of the Cr1–Cr2 pairs at 4.35 Å and all at 7.12 Å)", "energy_meV_per_magnetic_atom": -10.4}, {"order": "spins opposed in none of the Cr1–Cr2 pairs at 2.96 Å, none of the Cr1–Cr1 pairs at 3.64 Å, none of the Cr2–Cr2 pairs at 3.64 Å, all of the Cr1–Cr2 pairs at 4.35 Å and all at 7.12 Å", "energy_meV_per_magnetic_atom": -9.9}, {"order": "parallel spins", "energy_meV_per_magnetic_atom": 0}, {"order": "spins opposed in half of the Cr1–Cr2 pairs at 2.96 Å, all of the Cr1–Cr1 pairs at 3.64 Å, all of the Cr2–Cr2 pairs at 3.64 Å, half of the Cr1–Cr2 pairs at 4.35 Å and none at 7.12 Å", "energy_meV_per_magnetic_atom": 8.5}]}, "ground_state": {"method": "r²SCAN+U+rVV10", "program": "our DFT code", "energy_above_hull_meV_per_atom": 97}, "repeats": [{"of": "relaxation and ground state", "report": ["VASP relaxed Cr₂MoO₈ again in r²SCAN+U+rVV10, from our DFT code's structure and magnetic order, with VASP's own PAW files. Our DFT code's values are in brackets.", "It has space group Cm, with a = 18.282 Å (18.214 Å), b = 3.648 Å (3.637 Å), c = 4.323 Å (4.377 Å), β = 91.23° (91.38°), and no atom shifted by more than 0.024 Å within the cell.", "Formation energy: −1.751 eV per atom (−1.726).", "Volume: 13.10 Å³ per atom (13.17).", "Gap: 1.39 eV (1.36).", "Largest site moment: 0.79 μB (0.79).", "VASP's U acts within its atomic spheres, on other orbitals than our DFT code's, so the codes differ more than they would without a U. VASP's fitted energies for Cr, Mo and O were matched to our DFT code's results, so the formation energies agree partly by construction.", "The repeat ended in the magnetic order that it was started in.", "VASP can't search for the lowest filling of the d orbitals, so it was started from the one that our DFT code found, and kept that. Started from free atoms instead, it finds the same filling."], "run_times": {"this_calculation": ["The learned potential PET-OMat, finite-difference Hessian to precondition DFT's relaxation (22 atoms): 12 s on 4 vCPUs (AMD EPYC).", "VASP, r²SCAN+U+rVV10 relaxation (22 atoms, 120 k-points, spin-polarised, 4 steps): 30 min on 32 vCPUs (Intel Xeon).", "VASP, r²SCAN+U+rVV10 single point (22 atoms, 120 k-points, spin-polarised): 21 min on 16 vCPUs (AMD EPYC).", "VASP, r²SCAN+U+rVV10 single point with band energies (22 atoms, 120 k-points, bands at 111 k-points, spin-polarised): 26 min on 32 vCPUs (Intel Xeon).", "Together these used 36 vCPU-hours."]}}], "notes_on_the_results": {"notes": ["By their coarse meshes of k-points, the list's energies can be several meV off.", "Spins are parallel out to 6.74 Å, and opposed in all of the Cr1–Cr2 pairs at 7.11 Å and in none of the Cr1–Cr1 pairs at 7.27 Å. The spins form (100) layers 2.1 to 7.0 Å apart, two up and two down. The pairs that O bridges at over 140° are Cr–O–Cr at 3.64 Å (146 to 147°), all parallel.", "This is the lowest state found from 18 collinear starts. The list's distances and energies, per Cr, are from rougher runs with fewer k-points, on the structure relaxed from parallel spins. With the two compared states relaxed and with the full k-points, this state lies 10.6 meV per Cr below parallel spins. The list leaves out further states, from +0.5 up.", "The electrons with a U may settle in several states, and this is the lowest that a search found in this cell."]}}